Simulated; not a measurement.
{"formula": "NH4AgWS4", "space_group": "I-4", "property": "infrared spectrum", "method": {"name": "r²SCAN+rVV10, from the harmonic vibrations at Γ and the Born charges, with the response to a field in r²SCAN", "program": "dft", "known_error": "In our tests of r²SCAN on 200 measured infrared and Raman lines of 41 crystals, half of the frequencies were within 1.6% and nine in ten within 7%, soft ones worst, but no intensity was compared with a measurement."}, "notes": ["By symmetry, the optical modes are 6A, seen in Raman spectra alone; and 8B + 8E, seen in both Raman and infrared spectra.", "Only a few kinds of bond are examined in naming a mode's motion, so it may also stretch others.", "An imaginary frequency means that in r²SCAN+rVV10 the crystal would distort along that vibration.", "The lines are at their harmonic, transverse frequencies, and a negative one is imaginary. Stability away from Γ wasn't calculated. Intensities are areas, averaged over directions and for a mole of the formula as it's written. A relative one has the largest as 100, and is null where symmetry forbids the line. Brackets give the direction of the field that is absorbed. Only the main shares of the kinetic energy are given.", "Harmonic stretches of bonds to H lie several per cent above the real ones.", "The values leave out spin–orbit coupling.", "The remaining notes are on the crystal's structure and ground state.", "r²SCAN+rVV10 puts Cu's and Ag's filled d levels too high, so such a compound's gap is typically 0.6 to 1.1 eV too narrow, and can close."], "structure": {"cell": {"a": 7.914, "c": 5.829}, "sites": [["Ag", "2a", 0, 0, 0], ["W", "2b", 0, 0, 0.5], ["N", "2c", 0, 0.5, 0.25], ["H", "8g", 0.0442, 0.4024, 0.3496], ["S", "8g", 0.1219, 0.7992, 0.7062]], "relaxed_in": "r²SCAN+rVV10", "starting_structure": "a calculated one from the Materials Project"}, "values": {"infrared_active_lines": 16, "strongest_line_cm-1": null, "as_calculated_for_the_unstable_structure": {"strongest_line_cm-1": 3363, "its_intensity_km_per_mol": 2588, "total_intensity_km_per_mol": 5251, "highest_polar_longitudinal_frequency_cm-1": 3375, "lines": [{"frequency_cm-1": -160, "symmetry": "E (⊥ c)", "relative_intensity": 4, "raman_active": true, "kinetic_energy": "H 96%", "motion": "turns NH₄ groups"}, {"frequency_cm-1": 37, "symmetry": "B (∥ c)", "relative_intensity": 2, "raman_active": true, "kinetic_energy": "N 74%, H 22%", "motion": "shifts NH₄ groups"}, {"frequency_cm-1": 57, "symmetry": "E (⊥ c)", "relative_intensity": 0, "raman_active": true, "kinetic_energy": "Ag 63%, S 20%"}, {"frequency_cm-1": 94, "symmetry": "A", "relative_intensity": null, "raman_active": true, "kinetic_energy": "S 100%"}, {"frequency_cm-1": 143, "symmetry": "B (∥ c)", "relative_intensity": 0, "raman_active": true, "kinetic_energy": "Ag 67%, W 24%"}, {"frequency_cm-1": 144, "symmetry": "E (⊥ c)", "relative_intensity": 5, "raman_active": true, "kinetic_energy": "S 38%, N 31%, W 18%"}, {"frequency_cm-1": 181, "symmetry": "E (⊥ c)", "relative_intensity": 5, "raman_active": true, "kinetic_energy": "S 47%, N 35%"}, {"frequency_cm-1": 188, "symmetry": "B (∥ c)", "relative_intensity": 0, "raman_active": true, "kinetic_energy": "S 100%"}, {"frequency_cm-1": 207, "symmetry": "E (⊥ c)", "relative_intensity": 2, "raman_active": true, "kinetic_energy": "S 86%"}, {"frequency_cm-1": 241, "symmetry": "A", "relative_intensity": null, "raman_active": true, "kinetic_energy": "H 97%", "motion": "turns NH₄ groups"}, {"frequency_cm-1": 250, "symmetry": "A", "relative_intensity": null, "raman_active": true, "kinetic_energy": "S 97%"}, {"frequency_cm-1": 253, "symmetry": "B (∥ c)", "relative_intensity": 1, "raman_active": true, "kinetic_energy": "S 79%"}, {"frequency_cm-1": 440, "symmetry": "B (∥ c)", "relative_intensity": 15, "raman_active": true, "kinetic_energy": "S 82%, W 18%", "motion": "stretches W–S"}, {"frequency_cm-1": 444, "symmetry": "E (⊥ c)", "relative_intensity": 18, "raman_active": true, "kinetic_energy": "S 79%, W 20%", "motion": "stretches W–S"}, {"frequency_cm-1": 470, "symmetry": "A", "relative_intensity": null, "raman_active": true, "kinetic_energy": "S 100%", "motion": "stretches W–S"}, {"frequency_cm-1": 1377, "symmetry": "B (∥ c)", "relative_intensity": 3, "raman_active": true, "kinetic_energy": "H 86%", "motion": "bends NH₄ groups"}, {"frequency_cm-1": 1433, "symmetry": "E (⊥ c)", "relative_intensity": 27, "raman_active": true, "kinetic_energy": "H 85%", "motion": "bends NH₄ groups"}, {"frequency_cm-1": 1636, "symmetry": "A", "relative_intensity": null, "raman_active": true, "kinetic_energy": "H 100%", "motion": "bends NH₄ groups"}, {"frequency_cm-1": 1697, "symmetry": "B (∥ c)", "relative_intensity": 0, "raman_active": true, "kinetic_energy": "H 100%", "motion": "bends NH₄ groups"}, {"frequency_cm-1": 3280, "symmetry": "A", "relative_intensity": null, "raman_active": true, "kinetic_energy": "H 100%", "motion": "stretches N–H symmetrically"}, {"frequency_cm-1": 3352, "symmetry": "B (∥ c)", "relative_intensity": 21, "raman_active": true, "kinetic_energy": "H 92%", "motion": "stretches N–H antisymmetrically"}, {"frequency_cm-1": 3363, "symmetry": "E (⊥ c)", "relative_intensity": 100, "raman_active": true, "kinetic_energy": "H 92%", "motion": "stretches N–H antisymmetrically"}]}}, "ground_state": {"method": "r²SCAN+rVV10", "program": "dft", "energy_above_hull_meV_per_atom": 28, "magnetic_order": "none"}, "notes_on_the_results": {"notes": ["No line or strength counts as a value, since the structure is unstable.", "The Born charges, as means over directions and each element's atoms, are 0.36 for Ag, 2.80 for W, −0.70 for N, 0.51 for H and −1.13 for S. A line's dipole needn't follow from the mean Born charges, since their principal values run from 2.38 to 3.64 for W, from −0.89 to −0.33 for N, from 0.25 to 0.94 for H and from −2.50 to −0.37 for S."]}, "run_times": {"this_property": ["r²SCAN+rVV10 finite-difference Γ-point phonons with their ground state (11 atoms, 96 k-points): 57 s on 16 vCPUs (AMD EPYC).", "r²SCAN DFPT permittivity and Born charges with their ground state (11 atoms, 96 k-points, further k-points of its own for the field's response): 11 s on 16 vCPUs (AMD EPYC).", "Together these used 18 vCPU-minutes."]}}